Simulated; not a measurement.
{"formula": "CuWO4", "space_group": "P-1", "property": "band gap and magnetic moments under pressure", "method": {"name": "r²SCAN, from cells of slightly less and more volume with the shape and atoms relaxed, at 0 K", "program": "dft", "known_error": "In our tests of r²SCAN on nine mostly stiff crystals without moments, the gap's dE/d ln V was on average 1.0 eV from the measured one and its dE/dP 7 meV per GPa, though a soft crystal's error per GPa can be many times that, and those tests say nothing of a magnet's slopes."}, "notes": ["The slopes leave out spin–orbit coupling, which can change them.", "The remaining notes are on the crystal's structure and ground state.", "A crystal with this formula and space group has been made, but this one began from another, predicted structure, and needn't have the same arrangement of atoms.", "r²SCAN can choose the wrong magnetic order, or give one to a crystal that really has none."], "caution": "Some of these results are doubtful; see the notes after them.", "structure": {"cell": {"a": 4.912, "b": 5.89, "c": 6.534, "alpha": 74.04, "beta": 91.72, "gamma": 70.98}, "sites": [["Cu", "2i", 0.1516, 0.2895, 0.1913], ["W", "2i", 0.3284, 0.3462, 0.6414], ["O", "2i", 0.0522, 0.2828, 0.4793], ["O", "2i", 0.1513, 0.3783, 0.8838], ["O", "2i", 0.4145, 0.957, 0.2545], ["O", "2i", 0.4515, 0.4478, 0.3432]], "relaxed_in": "r²SCAN", "starting_structure": "a calculated one from the Alexandria database"}, "values": {"gap_slope_with_pressure_meV_per_GPa": 4.0, "gap_slope_with_log_volume_eV": -0.22, "least_direct_gap_slope_with_log_volume_eV": 0.5, "log_moment_slope_with_log_volume": 0.03, "hydrostatic_bulk_modulus_GPa": 56.2}, "measured": ["Measured on CuWO4 (triclinic cuproscheelite, P-1): bulk modulus 139 GPa (high-pressure powder x-ray diffraction)."], "ground_state": {"method": "r²SCAN", "program": "dft", "energy_above_hull_meV_per_atom": 45, "band_gap_eV": 1.67, "band_gap_with_spin_orbit_eV": 1.66, "magnetic_order": "antiferromagnetic"}, "notes_on_the_results": {"notes": ["With 2% less and more volume (steps of 0.02 in ln V), and the shape and atoms relaxed, in the same magnetic order, the pressure changes by +1.17 and −1.07 GPa, which is a bulk modulus of 56.2 GPa. Each 1% of volume changes a by 0.41%, b by 0.73% and c by 0.21%, and the angles too.", "The r²SCAN gap changes by +3 meV when squeezed and by −6 meV when stretched, so dE/d ln V is −0.22 eV and dE/dP is 4.0 meV per GPa. The two sides differ, so that slope is rough.", "The least direct gap changes by −11 meV when squeezed and by +9 meV when stretched, so its dE/d ln V is 0.50 eV and its dE/dP is −8.8 meV per GPa.", "The integral of the spin density's size, which is 0.17 μB per atom, changes by −0.07% when squeezed and by +0.07% when stretched, so d ln m/d ln V is 0.03.", "A slope of under 1 eV in the volume is within the method's error, so even its sign is unsure.", "The remaining notes are on the crystal's structure and ground state.", "Another structure of this formula, a measured one (COD 2101692) in space group P-1 too but with its atoms arranged differently, lies 40 meV per atom below the crystal.", "Without a U, the gap in r²SCAN of a compound with moments on an open d shell can be several times too narrow."]}, "run_times": {"this_property": ["r²SCAN relaxation in a fixed cell, 11 runs (24 atoms, 140 k-points, spin-polarised): from 32 s (1 step) to 1.7 min (6 steps) on 16 vCPUs (AMD EPYC), summing to 13 min.", "r²SCAN single point with band energies, 3 runs (24 atoms, 140 k-points, bands at 58 k-points, spin-polarised): 40 to 50 s each on 16 vCPUs (AMD EPYC), summing to 2.3 min.", "Together these used 4.1 vCPU-hours."]}}